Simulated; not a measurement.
{"formula": "CoGe2", "space_group": "Cmce", "property": "relaxed structure and formation energy", "method": {"name": "r²SCAN", "program": "dft", "known_error": "On alloys and other crystals with few anions or none in our tests, it missed measured formation enthalpies by 0.05 eV per atom and volumes by 1.5% on average."}, "notes": ["A learned potential took the relaxation's first steps, and DFT finished it. No distortion of lower symmetry was looked for, except any that an order of spins or orbitals brings, so the crystal may be unstable against one.", "The hull is built from a list of measured and predicted phases of these elements, in the same method. Most of those were relaxed by a learned potential and then loosely by DFT, which in a few left the potential's cell as it was.", "In our tests the cohesive energies of 22 transition metals missed by 0.4 eV per atom on average, and a compound carries its elements' errors in proportion.", "The states at the Fermi level are averaged over about 0.1 eV.", "A label such as Ge1 counts that element's sites, in the structure's order.", "The formation energy is relative to ferromagnetic fcc Co (lower in r²SCAN than its usual form) and diamond Ge.", "r²SCAN puts the magnetic metals Cr, Fe and Co too low in energy beside many of their compounds, so one that has been made can seem unstable, most of all where that element is among its competing phases. In our tests, the formation energies of CoSb, Co₂P, Zr₂Co, HfCo₂, FeGe, FeSi and Cr₃Si lay about 0.1 to 0.2 eV per atom above measured ones, but those of Pt's alloys with Cr or Fe (CrPt₃, FePt, FePt₃ and Fe₃Pt) lay about as far below."], "structure": {"cell": {"a": 10.792, "b": 5.607, "c": 5.601}, "sites": [["Co", "8d", 0.117, 0, 0], ["Ge", "8e", 0.25, 0.2482, 0.25], ["Ge", "8f", 0, 0.1587, 0.3416]], "relaxed_in": "r²SCAN", "before_relaxation": {"source": "a calculated one from the Materials Project", "space_group": "Cmce", "cell": {"a": 10.802, "b": 5.598, "c": 5.6}, "sites": [["Co", "8d", 0.1169, 0, 0], ["Ge", "8e", 0.25, 0.2483, 0.25], ["Ge", "8f", 0, 0.1589, 0.3411]]}}, "values": {"formation_energy_eV_per_atom": -0.01, "energy_above_hull_meV_per_atom": 60, "cohesive_energy_eV_per_atom": 4.17, "band_gap_eV": 0.0, "states_at_fermi_level_per_eV_per_atom": 0.33, "unenhanced_sommerfeld_coefficient_mJ_per_K2_per_mol_of_atoms": 0.79, "density_g_per_cm3": 8.0, "volume_Å3_per_atom": 14.12, "magnetic_order": "none", "dimensions_of_bonding": 3, "is_polar": false, "nearest_neighbours_Å": {"Co–Ge": 2.44}, "neighbours": {"Co": "8 Ge (2 at 2.44, 2 at 2.45 and 4 at 2.46 Å) and 1 Co at 2.53 Å", "Ge1": "4 Co (2 at 2.44 and 2 at 2.45 Å) and 6 Ge (2 at 2.79 and 4 at 2.80 Å)", "Ge2": "4 Co at 2.46 Å and 3 Ge (1 at 2.51 and 2 at 2.79 Å)"}, "lowest_mixture_of_other_formulas": [{"formula": "CoGe", "space_group": "Pnma", "share_of_atoms": 0.667, "formation_energy_eV_per_atom": -0.104, "structure_is_by_analogy": true}, {"formula": "Ge", "share_of_atoms": 0.333}], "energy_above_that_mixture_meV_per_atom": 60}, "measured": ["Measured on CoGe2 (phase not stated): band gap 0 eV (metallic, no gap).", "Measured on CoGe2 (face-centered orthorhombic): density 7.5 g/cm³."], "notes_on_the_results": {"notes": ["Another structure of this formula, one built by analogy with a form of CoSi₂, in space group Fm-3m, lies 2 meV per atom above the crystal, which counts as a tie, and its volume is about 4% larger.", "The relaxed crystal is itself among the listed phases, one from the Materials Project, and the Materials Project or the COD lists a sample in its space group.", "No lower state came from starting with parallel or opposed spins."]}, "run_times": {"relaxation_and_ground_state": ["r²SCAN single point, 7 runs (12 atoms): from 19 s (200 k-points, light settings) to 2.6 min (200 k-points, spin-polarised, light settings) on 4 vCPUs, summing to 9.7 min.", "r²SCAN single point, 4 runs: from 13 s (12 atoms, 560 k-points) to 68 s (24 atoms, 100 k-points, spin-polarised, light settings) on 16 vCPUs, summing to 3.0 min.", "r²SCAN relaxation (12 atoms, 240 k-points, 5 steps): 36 s on 16 vCPUs (AMD EPYC).", "r²SCAN single point with band energies (12 atoms, 256 k-points, bands at 207 k-points): 16 s on 16 vCPUs (Intel Xeon).", "Together these used 1.7 vCPU-hours."]}}